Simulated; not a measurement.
{"material": "amorphous Sn₅₀Zn₃₄Al₁₆ oxide", "nominal_atomic_percent": {"Al": 6.2, "O": 61.24, "Sn": 19.38, "Zn": 13.18}, "how_its_cells_were_made": "The learned potential PET-MAD-S 1.6 cooled 6 melts of about 98 atoms (starting temperature 3200 to 3800 K) at 69 to 83 K/ps, with its pressure corrected to DFT's, to 45% of their starting temperature, and then to 300 K in a few ps. VASP, in r²SCAN+rVV10 without spin, then relaxed each glass's atoms and volume at 0 K. Springs kept the hot anions from pairing. So fast a quench leaves more disorder than a real glass has, and the composition may really crystallise or unmix.", "cell": "Number 6 of 6. One cell's values scatter about the glass's.", "atoms_in_the_cell": {"Al": 6, "O": 60, "Sn": 19, "Zn": 13}, "structure": {"method": "A learned potential's quench, last relaxed in r²SCAN+rVV10 by our DFT code.", "cubic_cell_side_angstrom": 10.456, "positions_angstrom": {"Al": [[8.25, 8.76, 0.53], [3.06, 5.39, 6.2], [6.48, 6.44, 1.76], [6.18, 8.08, 6.0], [8.14, 2.45, 7.32], [6.03, 0.09, 7.38]], "O": [[6.01, 3.54, 5.18], [3.75, 3.45, 3.43], [0.95, 8.48, 8.85], [3.28, 3.63, 6.06], [5.03, 8.89, 4.81], [5.14, 7.73, 7.36], [5.25, 1.03, 2.95], [0.84, 3.49, 3.29], [7.01, 5.22, 3.08], [9.42, 1.61, 8.15], [7.66, 7.0, 8.53], [2.06, 6.32, 10.38], [6.34, 9.82, 9.04], [10.35, 3.9, 0.22], [3.87, 8.37, 9.88], [2.01, 6.78, 2.66], [5.97, 4.52, 7.8], [6.6, 1.73, 7.9], [10.43, 10.1, 6.47], [9.71, 5.93, 2.45], [6.68, 7.88, 0.58], [0.49, 2.84, 5.78], [7.05, 7.73, 3.0], [7.22, 5.22, 0.49], [10.12, 1.19, 0.9], [4.11, 8.83, 2.27], [4.24, 10.37, 7.71], [2.37, 1.35, 2.71], [9.85, 7.27, 6.68], [9.41, 4.87, 4.94], [1.57, 0.78, 8.96], [4.33, 2.85, 8.8], [2.49, 3.22, 0.51], [5.22, 1.08, 5.82], [4.47, 0.9, 0.34], [0.13, 5.74, 8.6], [2.27, 9.12, 4.39], [7.12, 9.52, 6.46], [5.37, 3.47, 1.12], [1.5, 8.99, 1.16], [9.48, 7.25, 0.29], [4.76, 6.23, 2.22], [8.64, 4.12, 7.43], [7.45, 10.4, 3.89], [2.51, 8.3, 6.69], [2.37, 1.08, 5.86], [4.86, 6.09, 9.95], [8.14, 1.87, 5.66], [10.1, 7.81, 4.09], [2.88, 5.65, 7.94], [9.26, 9.11, 1.96], [1.16, 3.42, 8.02], [10.09, 0.85, 3.99], [7.99, 2.4, 2.94], [1.43, 5.67, 5.57], [9.05, 9.43, 9.56], [4.17, 6.13, 5.09], [7.18, 6.72, 5.58], [7.45, 2.6, 10.28], [7.25, 10.34, 1.23]], "Sn": [[0.23, 7.69, 2.02], [1.58, 4.51, 9.6], [3.45, 7.18, 1.08], [5.01, 2.96, 6.88], [10.45, 4.77, 6.77], [2.62, 7.51, 8.57], [6.37, 0.96, 10.2], [5.65, 4.28, 9.76], [8.41, 6.39, 4.06], [0.77, 1.43, 7.26], [5.85, 7.76, 9.19], [5.94, 9.47, 2.88], [3.56, 9.92, 5.88], [6.53, 1.79, 4.36], [8.95, 0.56, 2.45], [0.71, 8.4, 5.69], [3.91, 2.31, 1.76], [9.61, 7.63, 8.66], [2.22, 2.61, 4.5]], "Zn": [[7.25, 3.68, 1.76], [9.54, 2.85, 4.34], [3.53, 7.5, 3.95], [9.16, 5.36, 0.51], [0.49, 10.03, 10.1], [9.42, 2.35, 9.92], [0.84, 5.37, 3.67], [8.75, 10.4, 5.54], [0.89, 2.61, 1.55], [3.41, 1.07, 9.15], [7.42, 5.62, 7.15], [2.4, 9.93, 2.57], [5.12, 4.88, 3.92]]}}, "density": {"method": "The volume that VASP's r²SCAN+rVV10 gave after the learned potential's quench.", "known_error": "It was 4% from the measured density (root mean square) in 45 oxide glasses and dense films.", "g_per_cm3": 6.14}, "thermal_conductivity": {"method": "Calculated by the harmonic theory of Allen and Feldman, in r²SCAN+rVV10 without spin, by our plane-wave PAW DFT code. That relaxed the cell's atoms again at its volume, to 0.003 eV/Å, and found its force constants by perturbation theory, at 500 eV and Γ. They were interpolated to 4×4×4 wavevectors, with the long-ranged forces of the Born charges. A mode's diffusivity sums its couplings to the others by the heat flux, and we gave that sum's delta function a Gaussian's standard deviation of 1.2 meV, which is four spacings of the lower half of the modes. The modes have Bose–Einstein statistics, and the structure is frozen at every temperature. Anharmonicity, the long free paths of sound waves, any electrons' heat and a film's interfaces are left out.", "known_error": "It usually reads low, and it failed its check on films. For about 55 bulk oxide glasses at room temperature, it gave a median 0.8 of the measured value, and 0.65 to 1.1 for eight in ten. About a quarter of those were measured as diffusivities, which we multiplied by our own heat capacities. For 19 oxide and nitride films the median was 0.8 too, but that range was 0.5 to 1.6, and it predicted the changes between one laboratory's films no better than assuming none. In–Zn and In–Ga–Zn oxides read 0.45 to 0.75, and no oxide of Hf or Zr could be checked. Other temperatures are nearly unchecked, and the cold values can be much lower still, as Si₃N₄'s was at 100 K.", "at_300_k_w_per_m_k": 0.832, "along_x_y_and_z_at_300_k_w_per_m_k": [0.804, 0.794, 0.899], "by_temperature_w_per_m_k": {"100 K": 0.444, "150 K": 0.598, "200 K": 0.705, "250 K": 0.78, "300 K": 0.832, "400 K": 0.896, "500 K": 0.932, "600 K": 0.953}}, "dielectric_response": {"method": "Perturbation theory in r²SCAN+rVV10 by our DFT code, on a shifted 2×2×2 mesh, with the ions' part from the harmonic modes at Γ. One soft mode can dominate that part in a cell.", "known_error": "These weren't themselves checked against measurements. In 356 oxide cells both constants were a median 2% above those of a method in VASP, whose static constant erred by about 25% against measured oxides. That one was 1.6 to 1.8 times too high for five of nine films with much La or Zr, and only 0.4 to 0.6 of the four highest measured constants, those of Nb₂O₅, SrTa₂O₆, LaLuO₃ and a bismuth borate.", "electronic_dielectric_constant": 4.2, "static_dielectric_constant": 15.8, "mean_born_charges_e": {"Al": 2.81, "O": -2.06, "Sn": 4.08, "Zn": 2.23}}, "run_times": ["r²SCAN+rVV10 relaxation, perturbation theory with a field and Allen–Feldman sums in our DFT code (98 atoms): 585 s on 16 vCPUs (AMD EPYC)."]}